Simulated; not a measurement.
{"formula": "CuIn2AsTe2", "space_group": "I-4m2", "property": "core-level shift in X-ray photoemission", "of": {"line": "In 3d", "reference": "indium, in space group 139"}, "method": {"name": "r²SCAN without spin–orbit coupling, with a core electron taken out of one atom in a supercell of 54 atoms, and the valence electrons relaxed (ΔSCF). Our own script subtracts the reference crystal's result", "program": "VASP 6.6.1, with our DFT code and pydefect 0.10.1 for a charged supercell's images", "known_error": "In our tests on 31 lines of mostly covalent crystals with a gap and no oxygen or halogen, it missed the measured shifts by 0.3 eV on average, usually too high, and by about 0.9 in diamond, AlN and ZnS, while in ionic oxides most shifts were about 1 eV too high."}, "notes": ["The hole leaves the supercell charged. The screening part includes a correction of +0.13 eV for its periodic images, with the electrons' permittivity of 13.5 to 14.0 that our DFT code gives in r²SCAN.", "Counted from the valence band's top, as the known error's measurements of such crystals are too, a shift tells as much of that top as of the atom's charge. Counted from the Fermi level, as most spectra are, the line would lie higher by up to that top's real distance from the conduction band. The top is r²SCAN's, whose error differs between kinds of state, so a small shift between two crystals with unlike tops may be the functional's.", "If the valence band's top is mainly of the p states of Te, spin–orbit coupling would raise it, and the shift with it, by tenths of an eV.", "A positive shift is a higher binding energy than the reference's. The initial-state part is from the level's depth in the ground state, and the screening part is positive where the hole is screened less well than in the reference. Satellites, vibrations and surfaces are left out.", "The level's depth is from the crystal's own cell, and the screening part from two runs of the supercell with the same settings, with the hole and without. There the hole's atom is a species of its own, and the others may have softer PAW files.", "The reference was calculated at its measured structure.", "The remaining notes are on the crystal's structure and ground state.", "r²SCAN+rVV10 puts Cu's and Ag's filled d levels too high, so such a compound's gap is typically 0.6 to 1.1 eV too narrow, and can close.", "With spin–orbit coupling a gap in r²SCAN+rVV10 is usually too narrow, so it needn't be nearer the real one than the gap without."], "caution": "Some of these results are doubtful; see the notes after them.", "values": {"binding_energy_from_the_valence_band_top_eV": 444.59, "binding_energy_shift_eV": 0.69, "initial_state_part_eV": 0.21, "screening_part_eV": 0.48, "counted_from": "the valence band's top", "reference_counted_from": "the Fermi level"}, "structure": {"cell": {"a": 4.356, "c": 18.507}, "sites": [["Cu", "2a", 0, 0, 0], ["In", "4e", 0, 0, 0.3309], ["As", "2c", 0, 0.5, 0.25], ["Te", "4f", 0, 0.5, 0.5735]], "relaxed_in": "r²SCAN+rVV10", "starting_structure": "a calculated one, made by putting other elements into a structure from the Materials Project or the Crystallography Open Database and relaxing it with the learned potential PET-OMat"}, "ground_state": {"method": "r²SCAN+rVV10", "program": "our DFT code", "energy_above_hull_meV_per_atom": 2, "magnetic_order": "none"}, "notes_on_the_results": {"notes": ["In r²SCAN, whose gaps are usually too narrow, the hole pulls an empty level down to the valence band, and 0.1 electrons fall into it. That makes the energy less sure than usual. If a real hole does so too, its line has satellites, and this is the energy of its best screened part."]}, "run_times": {"this_property": ["Our DFT code, r²SCAN DFPT permittivity and Born charges with their ground state (6 atoms, 243 k-points, 6,561-point k-mesh for the density and further k-points of its own for the field's response): 40 s on 16 vCPUs (AMD EPYC).", "pydefect, image-charge correction: 2 s on 4 vCPUs (AMD EPYC).", "Its runs, timed or not, include those on its reference."]}}